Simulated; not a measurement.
{"formula": "SrLa2O4", "space_group": "Pnma", "property": "Bader charges", "method": {"name": "r²SCAN, with Bader's analysis of the density", "program": "our DFT code", "known_error": "In our tests on over 100 crystals, our DFT code's and VASP's mean charges of an element differed by 0.01 e in the median, and by about 0.3 e at most, in perchlorates, where our DFT code's match a calculation with all the electrons."}, "notes": ["Sites are numbered by element in the order of the structure's list, and are given only where an element's atoms differ by 0.05 e or more.", "A Bader charge is not an oxidation state: in a salt it's usually smaller, and in an alloy it also counts how the atoms share the space.", "Our own script averages the atoms' charges, and gives any maximum of the density on a bond between two like atoms of a non-metal or metalloid to those atoms.", "The remaining notes are on the crystal's structure and ground state.", "The gap in r²SCAN is typically 20 to 30% too narrow, by our tests."], "caution": "The crystal's structure or ground state is in some doubt; see the notes after the results.", "structure": {"cell": {"a": 10.286, "b": 3.671, "c": 12.36}, "sites": [["Sr", "4c", 0.2572, 0.25, 0.1451], ["La", "4c", 0.063, 0.25, 0.8801], ["La", "4c", 0.1008, 0.25, 0.3923], ["O", "4c", 0.0173, 0.25, 0.2111], ["O", "4c", 0.0615, 0.25, 0.5855], ["O", "4c", 0.2722, 0.25, 0.805], ["O", "4c", 0.3513, 0.25, 0.5084]], "relaxed_in": "r²SCAN", "starting_structure": "a calculated one from the Alexandria database"}, "values": {"mean_charges_e": {"Sr": 1.58, "La": 2.06, "O": -1.42}, "charges_of_unlike_sites_e": {"O1": -1.39, "O2": -1.42, "O3": -1.42, "O4": -1.45}, "mean_basin_volumes_Å3": {"Sr": 17.4, "La": 18.7, "O": 15.5}}, "ground_state": {"method": "r²SCAN", "program": "our DFT code", "energy_above_hull_meV_per_atom": 43, "magnetic_order": "none"}, "notes_on_the_results": {"notes": ["The remaining notes are on the crystal's structure and ground state.", "Learned potentials relaxed some other structures of this formula and put them higher, and DFT didn't calculate them, so one may still be lower."]}, "run_times": {"this_property": ["Our DFT code, r²SCAN single point with Bader charges (28 atoms, 80 k-points): 21 s on 16 vCPUs (AMD EPYC)."]}}